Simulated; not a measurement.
{"formula": "Sr2Pt3Ga5", "space_group": "Ibam", "property": "plasma frequency and Fermi velocity", "method": {"name": "r²SCAN", "program": "The DFT code and BoltzTraP2 26.3.1", "known_error": "In our tests on 28 metals, its plasma frequencies missed the measured ones by 13% in the median and were mostly too high, most of all in the magnets Fe and FeSn, at 1.7 and 2.6 times the measured."}, "notes": ["BoltzTraP2 interpolated the bands from 13200 irreducible k-points. The sums over the Fermi surface are at 300 K, without spin–orbit coupling. The plasma frequency is Drude's, unscreened. All electrons are taken to have one mean free path λ, which isn't calculated. Correlations that make electrons heavier are left out."], "values": {"plasma_frequency_eV": 3.22, "rms_fermi_velocity_1e5_m_per_s": 4.66, "resistivity_times_mean_free_path_1e-16_ohm_m2": 23.8, "lowest_plasma_frequency_eV": 2.5, "highest_plasma_frequency_eV": 3.75, "resistivity_times_mean_free_path_along_best_axis_1e-16_ohm_m2": 18.1, "resistivity_times_mean_free_path_along_worst_axis_1e-16_ohm_m2": 38.9}, "structure": {"cell": {"a": 10.411, "b": 12.66, "c": 5.965}, "sites": [["Sr", "8j", 0.2299, 0.3663, 0], ["Pt", "4a", 0, 0, 0.25], ["Pt", "8j", 0.1034, 0.6399, 0], ["Ga", "4b", 0.5, 0, 0.25], ["Ga", "8g", 0, 0.2176, 0.25], ["Ga", "8j", 0.1578, 0.1016, 0]], "relaxed_in": "r²SCAN", "starting_structure": "a calculated one from the Alexandria database"}, "ground_state": {"method": "r²SCAN", "program": "dft", "energy_above_hull_meV_per_atom": 0, "magnetic_order": "none"}, "notes_on_the_results": {"notes": ["The plasma frequency is 3.75 eV along c, 3.29 along b and 2.50 along a, with a root mean square of 3.22. On their own k-mesh, these sums have 0.36 states per eV and atom at the Fermi level.", "The resistivity times λ is 18.1 × 10⁻¹⁶ Ω m² along c, 22.1 along b and 38.9 along a, with a harmonic mean of 23.8."]}, "run_times": {"this_property": ["r²SCAN single point with band energies, 34 runs (20 atoms, 144 k-points): from 18 s (bands at 51 k-points) to 2.6 min (bands at 942 k-points) on 16 vCPUs, summing to 54 min.", "BoltzTraP2, band interpolation and Boltzmann transport, 5 runs (20 atoms, 8 bands): from 4 s (51 irreducible k-points) to 20 s (1,976 irreducible k-points) on 4 vCPUs (Intel Xeon), summing to 36 s.", "BoltzTraP2, band interpolation and Boltzmann transport, 2 runs (20 atoms, 8 bands): 2.2 min (6,141 irreducible k-points) and 11 min (13,200 irreducible k-points) on 32 vCPUs.", "Together these used 21 vCPU-hours."]}}